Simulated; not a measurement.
{"formula": "LiAgPdBr6", "space_group": "P-31c", "property": "effective masses", "method": {"name": "r²SCAN+rVV10 without spin–orbit coupling or phonons, as the bare bands' conductivity masses, averaged over each edge's carriers at 300 K", "program": "The DFT code and BoltzTraP2 26.3.1"}, "notes": ["A carrier's mass is the harmonic mean over directions.", "The distance to the next band is the least at one k-point, among the states within 0.1 eV of the edge.", "Spin–orbit coupling splits a degenerate valence top, and can make the holes' density-of-states mass lighter.", "Coordinates of k are in the reciprocal axes of the conventional cell.", "The remaining notes are on the crystal's structure and ground state.", "r²SCAN+rVV10 puts Cu's and Ag's filled d levels too high, so such a compound's gap is typically 1 to 2 eV too narrow, and can close."], "caution": "Some of these results are doubtful; see the notes after them.", "values": {"electron_mass_mₑ": 1.3, "electron_masses_by_direction_mₑ": {"in the ab plane": 1.3, "along c": 1.4}, "electron_density_of_states_mass_mₑ": 4.4, "effective_density_of_conduction_states_at_300_K_per_cm3": 2.3e+20, "conduction_bottom_at": "near k = (0.37, −0.17, 0.37)", "distance_to_the_next_conduction_band_eV": 0.0, "hole_mass_mₑ": 1.1, "hole_masses_by_direction_mₑ": {"in the ab plane": 1.4, "along c": 0.76}, "hole_density_of_states_mass_mₑ": 2.4, "effective_density_of_valence_states_at_300_K_per_cm3": 9.4e+19, "valence_top_at": "Γ", "distance_to_the_next_valence_band_eV": 0.0}, "structure": {"cell": {"a": 6.556, "c": 12.067}, "sites": [["Li", "2c", "1/3", "2/3", 0.25], ["Ag", "2b", 0, 0, 0], ["Pd", "2d", "2/3", "1/3", 0.25], ["Br", "12i", 0.0187, 0.3606, 0.6297]], "relaxed_in": "r²SCAN+rVV10", "starting_structure": "a calculated one from the Alexandria database"}, "ground_state": {"method": "r²SCAN+rVV10", "program": "dft", "energy_above_hull_meV_per_atom": 15, "magnetic_order": "none"}, "notes_on_the_results": {"notes": ["Two bands meet at the valence top, to within 5 meV.", "The gap of these bands, 0.59 eV, is well under HSE06's with spin–orbit coupling, 1.11, so their edges may be other states than the real ones, or have other shapes."], "on_the_method": {"known_error": "These bands' gap is far from HSE06's, which our tests don't cover, and a light band's mass can then be off by a factor of two or more."}}, "run_times": {"this_property": ["r²SCAN+rVV10 single point with band energies, 6 runs (18 atoms, 75 k-points): from 5 s (bands at 24 k-points) to 48 s (bands at 320 k-points) on 16 vCPUs, summing to 2.4 min.", "r²SCAN+rVV10 single point with band energies (18 atoms, 75 k-points, bands at 1 k-point): 15 s on 4 vCPUs (Intel Xeon).", "BoltzTraP2, band interpolation and Boltzmann transport (18 atoms, 10 bands, 424 irreducible k-points): 13 s on 4 vCPUs (Intel Xeon).", "Together these used 39 vCPU-minutes."]}}